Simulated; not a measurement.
{"step": "HCOOH* → HCOO* + H*", "covered_by": "PhMe*, 2 in the cell, or 1.1 a nm²", "abbreviations": {"PhMe": "toluene, C7H8"}, "face": "Mo(110)", "about": "Part of a network of reactions for the thermal atomic layer deposition of Mo on itself. The slab was cut from the crystal at rev-vdW-DF2's lattice (a = 3.149 Å), and is 6.7 Å thick, with its lowest 50% of atoms held. In rev-vdW-DF2's tests of this slab with Cl, CO and an adatom, a finer k-mesh than the energies' moved an energy of adsorption by up to 0.03 eV (1.5%), a wider cell (where the site was the same) by 0.02 eV (0.8%), and more held layers by 0.02 eV (0.9%), where the percentages are of those energies' mean size. ", "method": "Plane-wave PAW DFT in our DFT code. rev-vdW-DF2 made the structures and vibrations, from starts that learned potentials proposed, and r²SCAN+rVV10, optB88-vdW and RPBE are single points on those structures. optB88-vdW is close kin to rev-vdW-DF2, so their agreement shows little. RPBE has no dispersion, so it binds large fragments too weakly, to the slab and to each other. A star marks what is adsorbed. Energies are electronic, with no zero-point energy unless they say so. PET-MAD ran with D3 dispersion. The slab is Mo100, with its lowest 50 atoms held, in a cell of 1.75 nm² by 25 Å, with a dipole correction. Its k-mesh is 2×2 shifted for structures and 3×3 for energies, which are extrapolated from a Gaussian smearing of 0.2 eV. Each energy had a search for lower electronic states. rev-vdW-DF2's also tested for a magnet, and the other methods have spin only where it found one. In a bond or a structure the slab's atoms are marked (s) and the layer's (l), and z is from the slab's highest atom under the layer alone. Atoms count as bonded within 1.22 times the sum of their covalent radii plus 0.1 Å, and hollows of different stacking aren't told apart. Wavenumbers are with the slab held still, so by the reduced mass the stretch of a bond to one of its atoms is too low, by up to about half where that atom is much the lighter. The layer is held still too, so the stretch of a heavy atom's bond to one of its light atoms can be several times too low. The layer's copies are spectators, and whatever the equation names is added to them. Every structure has that same count, which stay whole on the slab but are arranged anew, and its energy is taken against the layer alone, as its own search arranged it, which needn't be the lowest way. What is added can squeeze the spectators into the rest of a small cell, which can cost more than on a wide face at this coverage. Only a metal atom that is added, bare or in a complex, may bond to spectators, and not if one of its ligands is their like. Any other bond to one counts as another species, and so as another step. Whether such a layer would form, or last at a process's temperature, isn't tested here. Each reactant and product is at its lowest found, in a cell of its own with the whole layer.", "the_layer_alone_in_rev-vdW-DF2": {"copies_by_their_bonds": {"C to 1 Mo (×3); C to 2 Mo (×2); C to 3 Mo": 2}}, "search": "The learned potential PET-MAD began 18 scans and 40 guesses with the bonds half made, tried tops in 64 further arrangements of the spectators, and refined the lowest. DFT tried 3 of its lowest paths, and a lower one may exist. Moves between sites, of the spectators too, are taken to be faster than the step.", "known_errors": ["Against 15 barriers of small molecules on Ru, Rh, Ir and NiAl, derived from measurements (three are those of functionals that match molecular beams, one of them RPBE), the mean absolute error was 0.41 eV (46% of the mean size) in rev-vdW-DF2, 0.50 (55%) in r²SCAN+rVV10, 0.35 (39%) in optB88-vdW and 0.16 (18%) in RPBE. On average rev-vdW-DF2 put the 7 from the gas 0.56 eV (77%) too low, the 5 splittings on the surface 0.29 eV (31%) too low and the 3 recombinations 0.28 eV (22%) too high. In rev-vdW-DF2, 29 differences between them of over 0.2 eV (0.87 on average) were 58% off, and 86% had the right sign. So rev-vdW-DF2 missed our pass mark (0.2 eV and 25%, with differences under 50% off and 85% right in sign). RPBE met it. Trends between faces are barely tested. No measured case had a halogen, a precursor or a large ligand, or was on Mo or a silicide.", "That check is of clean faces. Among spectators only two values were checked, water's binding among O on Ru and CO's barrier to burning among O on Rh (with 0.44 of a layer, against the measured 0.5), and the mean absolute error was 0.18 eV (20% of the mean size) in rev-vdW-DF2, 0.33 (37%) in r²SCAN+rVV10, 0.18 (21%) in optB88-vdW and 0.27 (30%) in RPBE. These are too few for a pass.", "A lower arrangement may exist. A fragment that is no step's reactant has seldom had such a start.", "Of 161 random states and tops on covered faces, a search twice as long from another seed found one lower by over 0.1 eV for 29 (18%), by 1.12 eV at most, and only a higher one for 25. It found one for 1 of the 2 that had none.", "In 14 random cases with no spin in the narrower cells, VASP's r²SCAN+rVV10 gave the saddles' heights over their two ends within 0.008 eV of this program's on average (1.0% of their mean size), and 0.04 eV at worst."], "outcome": "The top is a saddle that was converged on DFT's forces, with a negative curvature along its mode. DFT relaxations from its two sides gave the structures before and after it. Those could stop at 0.05 eV/Å, so either may be a shelf and no true minimum.", "top_above_the_reactants_eV": {"covered": {"rev-vdW-DF2": 0.54, "r²SCAN+rVV10": 0.57, "optB88-vdW": 0.61, "RPBE": 0.61, "range": "0.07 eV, 12% of their mean size (0.07 eV without RPBE)"}, "clean": {"rev-vdW-DF2": 0.6, "r²SCAN+rVV10": 0.62, "optB88-vdW": 0.68, "RPBE": 0.6}}, "top_above_the_free_molecule_eV": {"covered": {"rev-vdW-DF2": -1.15, "r²SCAN+rVV10": -1.37, "optB88-vdW": -1.11, "RPBE": -0.01, "range": "1.36 eV, 149% of their mean size (0.26 eV without RPBE)", "signs": "too near zero to tell"}, "clean": {"rev-vdW-DF2": -1.09, "r²SCAN+rVV10": -1.32, "optB88-vdW": -1.04, "RPBE": -0.07}}, "top_above_the_products_eV": {"covered": {"rev-vdW-DF2": 1.75, "r²SCAN+rVV10": 1.88, "optB88-vdW": 1.79, "RPBE": 1.75, "range": "0.13 eV, 7% of their mean size (0.13 eV without RPBE)"}, "clean": {"rev-vdW-DF2": 1.74, "r²SCAN+rVV10": 1.86, "optB88-vdW": 1.79, "RPBE": 1.66}}, "reaction_energy_eV": {"covered": {"rev-vdW-DF2": -1.21, "r²SCAN+rVV10": -1.31, "optB88-vdW": -1.18, "RPBE": -1.14, "range": "0.17 eV, 14% of their mean size (0.13 eV without RPBE)", "signs": "agree"}, "clean": {"rev-vdW-DF2": -1.14, "r²SCAN+rVV10": -1.24, "optB88-vdW": -1.11, "RPBE": -1.06}}, "rise_of_the_top_from_the_clean_face_eV": {"rev-vdW-DF2": -0.06, "r²SCAN+rVV10": -0.05, "optB88-vdW": -0.07, "RPBE": 0.07, "range": "0.14 eV, of values near zero (0.02 eV without RPBE)", "signs": "differ, but only by RPBE's"}, "rates": {"about": "By transition-state theory, at kT/h over the highest in free energy of the top and the two sides, with no tunnelling, diffusion or count of equivalent paths. Where two fragments meet, a constant is per site, and is to be multiplied by both coverages. The adsorbate's atoms vibrate harmonically on a rigid slab, with imaginary modes and those under 50 cm⁻¹ raised to that, which understates the entropy of what is loosely bound. They leave out the layer's own vibrations and the entropy of its arrangements.", "°C": [200, 300, 400], "forward": {"rev-vdW-DF2_zero_point_change_to_the_top_eV": -0.18, "rev-vdW-DF2_prefactor_over_the_top_at_300_°C_per_s": "8.9e+12", "log10_rate_constant_per_s": {"rev-vdW-DF2": [9.1, 9.9, 10.4], "r²SCAN+rVV10": [8.8, 9.6, 10.1], "optB88-vdW": [8.3, 9.2, 9.8], "RPBE": [8.4, 9.2, 9.8], "range": [0.8, 0.7, 0.6], "range_without_RPBE": [0.8, 0.7, 0.6]}}, "backward": {"rev-vdW-DF2_zero_point_change_to_the_top_eV": -0.06, "rev-vdW-DF2_prefactor_over_the_top_at_300_°C_per_s": "1.3e+13", "log10_rate_constant_per_s": {"rev-vdW-DF2": [-5.0, -1.8, 0.5], "r²SCAN+rVV10": [-6.4, -2.9, -0.5], "optB88-vdW": [-5.4, -2.2, 0.2], "RPBE": [-5.0, -1.8, 0.5], "range": [1.4, 1.1, 1.0], "range_without_RPBE": [1.4, 1.1, 1.0]}}, "from_the_gas": {"about": "Of an ideal gas that is trapped at every collision, and then either leaves or takes this step, on 15 sites a nm². It assumes a free way to where the path begins, which may be a ready hole in the layer, so the real chance may be orders of magnitude lower.", "collisions_per_site_and_s_at_10_Pa": [12000.0, 11000.0, 10000.0], "log10_chance_per_collision_if_the_way_in_is_free": {"rev-vdW-DF2": [0.0, 0.0, 0.0], "r²SCAN+rVV10": [0.0, 0.0, 0.0], "optB88-vdW": [0.0, 0.0, 0.0], "RPBE": [-3.2, -3.4, -3.5], "range": [3.2, 3.4, 3.5], "range_without_RPBE": [0.0, 0.0, 0.0]}}}, "in_rev-vdW-DF2": {"apart": {"HCOOH*": "O to 2 Mo; C to 1 Mo; O to 1 Mo", "H*": "H to 3 Mo", "HCOO*": "O to 2 Mo (×2); C to 2 Mo"}, "along_the_path": {"before": {"eV_against_the_top_on_the_structures_mesh": -0.32, "parting_O4–H5_Å": 0.99, "bonded": "O to 2 Mo; C to 3 Mo; O to 1 Mo"}, "top": {"eV_against_the_top_on_the_structures_mesh": 0.0, "parting_O4–H5_Å": 1.26, "bonded": "O to 2 Mo; C to 2 Mo; O to 1 Mo; H to 1 Mo"}, "after": {"eV_against_the_top_on_the_structures_mesh": -1.57, "parting_O4–H5_Å": 2.83, "bonded": "O to 2 Mo; C to 2 Mo; O to 1 Mo; H to 3 Mo"}}, "at_the_top": {"bonds_to_the_slab_Å": {"O1–Mo(s)": [2.13, 2.23], "C2–Mo(s)": [2.32, 2.62], "O4–Mo(s)": [2.19], "H5–Mo(s)": [2.08]}, "own_bonds_Å": {"O1–C2": 1.39, "C2–H3": 1.1, "C2–O4": 1.39}, "bader_charge_e": -1.2, "bader_charges_e": {"O1": -1.09, "C2": 0.71, "H3": 0.05, "O4": -1.0, "H5": 0.13}, "work_function_eV": {"the_layer_alone": 3.99, "with_it": 4.02}, "wavenumbers_cm-1": "1318i 142 164 232 306 357 434 594 812 854 1019 1067 1122 1254 2923", "to_the_nearest_spectators_Å": ["O4–H(l) 2.37", "O1–H(l) 2.52"], "structure_Å": "O1 0.00 0.00 1.59; C2 1.37 0.19 1.76; H3 1.82 -0.49 2.50; O4 1.70 1.51 2.06; H5 0.94 2.23 1.36; Mo(s) -0.72 1.33 -0.05; Mo(s) 0.26 -1.21 -0.14; Mo(s) 2.18 1.36 -0.07; H(l) 4.01 1.37 2.59; H(l) -0.04 -2.35 2.50"}}, "notes": ["Some of the clean face's values are from a cell of another width."], "doubts": ["The barrier to getting through the layer from the gas has no estimate here, and may be what limits this step."], "run_times": ["a search for a fragment's layers with the learned potential PET-MAD (175 atoms): 1,630 s on 16 vCPUs (AMD EPYC).", "anneals by molecular dynamics, and relaxations with a learned potential, and not DFT (130 atoms): 56 s on one shared H100.", "relaxations with a learned potential, and not DFT (130 atoms): 2 s on one shared H100.", "rev-vdW-DF2 relaxation of a slab in our DFT code, 4 runs (130 atoms): 280 to 447 s each on 16 vCPUs (AMD EPYC).", "rev-vdW-DF2 single point on a slab in our DFT code, with a search for lower electronic states, 3 runs (130 to 135 atoms): 67 to 819 s each on 16 vCPUs (AMD EPYC, Intel Xeon).", "a search for a fragment's poses with the learned potential PET-MAD (105 atoms): 440 s on 16 vCPUs (AMD EPYC).", "a search for a step's saddles with the learned potential PET-MAD, 2 runs (105 to 135 atoms): 1,295 to 2,193 s each on 16 vCPUs (AMD EPYC, Intel Xeon).", "a search for a fragment's poses among spectators with the learned potential PET-MAD (135 atoms): 1,172 s on 16 vCPUs (Intel Xeon).", "rev-vdW-DF2 search for a saddle and its ends in our DFT code, with the learned potential PET-MAD choosing the steps (135 atoms): 2,683 s on 16 vCPUs (AMD EPYC).", "r²SCAN+rVV10 single point on a slab in our DFT code, with a search for lower electronic states, 2 runs (130 to 135 atoms): 367 to 563 s each on 16 vCPUs (AMD EPYC, Intel Xeon).", "optB88-vdW single point on a slab in our DFT code, with a search for lower electronic states, 2 runs (130 to 135 atoms): 108 to 160 s each on 16 vCPUs (AMD EPYC, Intel Xeon).", "RPBE single point on a slab in our DFT code, with a search for lower electronic states, 2 runs (130 to 135 atoms): 111 to 120 s each on 16 vCPUs (AMD EPYC, Intel Xeon).", "rev-vdW-DF2 force constants of an adsorbate by finite differences in our DFT code (135 atoms): 3,452 s on 16 vCPUs (Intel Xeon)."]}